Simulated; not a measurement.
{"series": "abstraction by a radical, as the reaction changes (crystal: GaP; face: (001)-2×2; cover of the other sites: H; at a surface P atom)", "what_changes": "the reaction", "about": "These values are gathered from the members' own records, and the series may have further members that aren't given here. A pair of members is compared in the methods that have both. The methods disagree on it if two put it in opposite orders, each by more than any stated margin, and it's otherwise too close to tell if one is within that margin. Signs are counted likewise. A percentage is null where the mean size is within the margin. Agreement between methods doesn't show that they're right.", "quantities": [{"quantity": "the reaction energy, in eV", "methods_and_checks": ["Plane-wave PAW DFT on slabs in the DFT code, with no zero-point terms. A learned potential proposed the structures, r²SCAN+rVV10 converged them, and any other method is a single point on those. This sort of step missed our check against measurements. Against 3 measured activation energies for an H atom to take hydrogen from silicon or diamond, with zero-point terms added and the lowest of our mechanisms for each, r²SCAN+rVV10 was off by 0.15 eV on average (131% of their mean size), and too low in each. Most of that error is diamond's, as silicon has almost no barrier. RPBE has no dispersion term, so can put a state that dispersion binds, as it does a large adsorbed molecule, far too high. The methods' agreement is therefore also counted without it."], "members": [{"member": "CH₃(g) + H* → CH₄(g)", "r²SCAN+rVV10": -1.27, "HSE06-D3(BJ)": -1.28, "rev-vdW-DF2": -1.44, "RPBE": -1.41}, {"member": "H(g) + H* → H₂(g)", "r²SCAN+rVV10": -1.26, "HSE06-D3(BJ)": -1.06, "rev-vdW-DF2": -1.41, "RPBE": -1.32}], "agreement": {"margin": 0.03, "all methods but RPBE": {"on_each_member's_sign": {"agree": 2, "disagree": 0}, "on_each_pair's_order": {"agree": 0, "disagree": 0, "too_close_to_tell": 1}}, "all methods": {"on_each_member's_sign": {"agree": 2, "disagree": 0}, "on_each_pair's_order": {"agree": 0, "disagree": 0, "too_close_to_tell": 1}}, "HSE06-D3(BJ) against r²SCAN+rVV10": {"on_each_member's_sign": {"agree": 2, "disagree": 0}, "on_each_pair's_order": {"agree": 0, "disagree": 0, "too_close_to_tell": 1}, "mean_difference": 0.095, "mean_absolute_difference_as_percent_of_the_mean_size": 8.3, "mean_absolute_difference_in_changes_between_members_as_percent_of_their_mean_size": null}, "rev-vdW-DF2 against r²SCAN+rVV10": {"on_each_member's_sign": {"agree": 2, "disagree": 0}, "on_each_pair's_order": {"agree": 0, "disagree": 0, "too_close_to_tell": 1}, "mean_difference": -0.16, "mean_absolute_difference_as_percent_of_the_mean_size": 12.6, "mean_absolute_difference_in_changes_between_members_as_percent_of_their_mean_size": null}, "RPBE against r²SCAN+rVV10": {"on_each_member's_sign": {"agree": 2, "disagree": 0}, "on_each_pair's_order": {"agree": 0, "disagree": 0, "too_close_to_tell": 1}, "mean_difference": -0.1, "mean_absolute_difference_as_percent_of_the_mean_size": 7.9, "mean_absolute_difference_in_changes_between_members_as_percent_of_their_mean_size": null}}}]}